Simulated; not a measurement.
{"formula": "YPtAg", "space_group": "P-1", "property": "plasma frequency and Fermi velocity", "method": {"name": "r²SCAN", "program": "The DFT code and BoltzTraP2 26.3.1", "known_error": "In our tests on 28 metals, its plasma frequencies missed the measured ones by 13% in the median and were mostly too high, most of all in the magnets Fe and FeSn, at 1.7 and 2.6 times the measured."}, "notes": ["BoltzTraP2 interpolated the bands from 2596 irreducible k-points. The sums over the Fermi surface are at 300 K, without spin–orbit coupling. The plasma frequency is Drude's, unscreened. All electrons are taken to have one mean free path λ, which isn't calculated. Correlations that make electrons heavier are left out."], "values": {"plasma_frequency_eV": 3.61, "rms_fermi_velocity_1e5_m_per_s": 4.92, "resistivity_times_mean_free_path_1e-16_ohm_m2": 20.1, "lowest_plasma_frequency_eV": 3.29, "highest_plasma_frequency_eV": 3.97, "resistivity_times_mean_free_path_along_best_axis_1e-16_ohm_m2": 17.4, "resistivity_times_mean_free_path_along_worst_axis_1e-16_ohm_m2": 24.4}, "structure": {"cell": {"a": 5.079, "b": 5.191, "c": 5.458, "alpha": 77.61, "beta": 86.54, "gamma": 60.97}, "sites": [["Y", "2i", 0.1918, 0.0871, 0.2104], ["Pt", "2i", 0.1496, 0.2532, 0.6868], ["Ag", "2i", 0.4759, 0.5911, 0.7318]], "relaxed_in": "r²SCAN", "starting_structure": "a calculated one from the Alexandria database"}, "ground_state": {"method": "r²SCAN", "program": "dft", "energy_above_hull_meV_per_atom": 91, "magnetic_order": "none"}, "notes_on_the_results": {"notes": ["The plasma frequency is 3.97 eV at 11° from b, 3.55 at 21° from the normal to the bc plane and 3.29 at 20° from c, with a root mean square of 3.61. On their own k-mesh, these sums have 0.42 states per eV and atom at the Fermi level.", "The resistivity times λ is 17.4 × 10⁻¹⁶ Ω m² at 3° from b, 19.6 at 19° from the normal to the bc plane and 24.4 at 21° from c, with a harmonic mean of 20.1."]}, "run_times": {"this_property": ["r²SCAN single point with band energies, 6 runs (6 atoms, 384 k-points): from 10 s (bands at 320 k-points) to 32 s (bands at 1,298 k-points) on 16 vCPUs, summing to 2.0 min.", "BoltzTraP2, band interpolation and Boltzmann transport, 3 runs (6 atoms, 4 bands): from 5 s (325 irreducible k-points) to 27 s (2,596 irreducible k-points) on 4 vCPUs (Intel Xeon), summing to 37 s.", "Together these used 35 vCPU-minutes."]}}